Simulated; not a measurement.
{"formula": "SrMgSi2P4", "space_group": "I-4", "property": "Pockels effect", "method": {"name": "r²SCAN perturbation theory for χ⁽²⁾, the Raman tensors, the Born charges and the vibrations at Γ, in a clamped cell at 0 K and at low optical frequency", "program": "The DFT code, with our own scripts for combining those by Veithen, Gonze and Ghosez's formula", "known_error": "In our tests on ten bulk crystals with gaps over 1.5 eV in r²SCAN, a main entry was typically 16% from the measured one and 0.6 to 1.3 times it, but three or four times off against films of AlN and GaN, and other entries were rougher."}, "notes": ["r is in Voigt's notation, with x, y and z along a, b and c. Symmetry gives the entries that aren't listed, and all change sign in the inverted crystal.", "Each largest value is over all polarisations of the light and directions of the field. The field's sense, which isn't given, is the one that makes r positive, and its parts' signs follow that.", "A field E changes the refractive index n by −n³rE/2.", "The remaining notes are on the crystal's structure and ground state.", "The gap in r²SCAN is typically 20 to 30% too narrow, by our tests."], "values": {"largest_r_pm_per_V": 1.27, "largest_n3r_pm_per_V": 34.3, "largest_n3r_over_the_permittivity_along_the_field_pm_per_V": 2.29, "of_the_largest_r": {"light_polarised": "at θ = 57° from z and φ = −33° from x", "field": "at θ = 51° from z and φ = 36° from x", "electrons_part_pm_per_V": 1.02, "ions_part_pm_per_V": 0.25, "clamped_permittivity_along_the_field": 15.0, "vibrations_that_give_most": [{"frequency_cm-1": 132, "part_pm_per_V": 0.22, "kinetic_energy": "89% on Mg"}, {"frequency_cm-1": 449, "part_pm_per_V": 0.18, "kinetic_energy": "62% on Si and 38% on P"}, {"frequency_cm-1": 233, "part_pm_per_V": 0.12, "kinetic_energy": "70% on P and 27% on Si"}]}, "r_pm_per_V": {"r51": 1.08, "r63": -1.04, "r13": 0.48, "r41": 0.06}, "electrons_parts_pm_per_V": {"r51": 0.99, "r63": -0.44, "r13": 0.88, "r41": -0.49}, "ions_parts_pm_per_V": {"r51": 0.08, "r63": -0.6, "r13": -0.4, "r41": 0.55}, "refractive_indices_for_light_polarised": {"across c": 3.049, "along c": 2.873}}, "structure": {"cell": {"a": 6.425, "c": 8.398}, "sites": [["Sr", "2a", 0, 0, 0], ["Mg", "2c", 0, 0.5, 0.25], ["Si", "2b", 0, 0, 0.5], ["Si", "2d", 0, 0.5, 0.75], ["P", "8g", 0.1786, 0.229, 0.6436]], "relaxed_in": "r²SCAN", "starting_structure": "a calculated one from the Open Quantum Materials Database"}, "ground_state": {"method": "r²SCAN", "program": "dft", "energy_above_hull_meV_per_atom": 85, "magnetic_order": "none"}, "notes_on_the_results": {"notes": ["The electrons' response keeps r²SCAN's own gap, which is about 1.5 eV on its k-mesh, though a mesh can miss the band edges. The cell is clamped, as above its acoustic resonances, so the part that a piezoelectric strain adds is left out.", "The product n³r is largest for about the same light and field as r.", "The ratio of n³r to the clamped permittivity along the field is largest for about the same light and field as r."]}, "run_times": {"this_property": ["r²SCAN DFPT Raman tensors and χ⁽²⁾ with their ground state (8 atoms, 4×4×4 k-mesh, 6×6×6 k-mesh for the density and further k-points of its own for the field's response): 2.6 min on 16 vCPUs (Intel Xeon).", "r²SCAN DFPT Γ-point phonons, permittivity and Born charges with their ground state (8 atoms, 108 k-points, further k-points of its own for the field's response): 21 s on 16 vCPUs (AMD EPYC).", "Together these used 48 vCPU-minutes."]}}